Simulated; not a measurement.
{"formula": "ScNbO4", "space_group": "I4_1/a", "property": "quasiparticle band gap", "method": {"name": "G₀W₀ from r²SCAN, without phonons or spin–orbit coupling, but for the values that name the coupling", "program": "dft", "known_error": "In our tests on 47 oxides of early transition metals, G₀W₀ from r²SCAN was nearly always too wide: by 0.3 eV on average against ten band gaps, and by 1.2 against 37 edges of absorption. With Ti, V or Cr that is probably partly because our basis is incomplete."}, "notes": ["For the gap with spin–orbit coupling, each band edge is moved as the coupling moves it in r²SCAN.", "Excitons absorb light below this gap: by some tens of meV in a covalent semiconductor, by up to several tenths of an eV in an oxide, and by 1 to 4 eV where molecular ions or separate groups, such as NO₂⁻ or VO₄³⁻, hold them.", "The DFT code gives the quasiparticle levels, and our own scripts extrapolate them in plane waves and k-points and interpolate them onto a denser mesh of k-points.", "Coordinates of k are in the reciprocal axes of the conventional cell."], "values": {"band_gap_eV": 5.32, "gap_type": "indirect", "valence_top_at": "zone-boundary point k = (0, 0, 1)", "conduction_bottom_at": "near k = (0.55, 0.44, 0.03)", "least_direct_gap_eV": 5.54, "least_direct_gap_at": "Γ", "numerical_error_eV": 0.07, "quasiparticle_weight_at_valence_top": 0.76, "quasiparticle_weight_at_conduction_bottom": 0.79, "gap_between_the_same_states_in_r²SCAN_eV": 3.84, "gap_between_the_same_states_with_bare_exchange_eV": 14.8, "band_gap_with_spin_orbit_eV": 5.32, "least_direct_gap_with_spin_orbit_eV": 5.54}, "measured": ["Measured on ScNbO4 (monoclinic wolframite-type, P2/c): band gap 4.8 eV (powder, UV-vis diffuse reflectance).", "Measured on ScNbO4 (P2/c): optical gap 4.8 eV (from a fit with excitons, not a Tauc plot, at room temperature, by diffuse reflectance, on a powder)."], "structure": {"origin_choice": 2, "cell": {"a": 4.997, "c": 10.503}, "sites": [["Sc", "4a", 0, 0.25, 0.125], ["Nb", "4b", 0, 0.25, 0.625], ["O", "16f", 0.2002, 0.0056, 0.2838]], "relaxed_in": "r²SCAN", "starting_structure": "a guess, made by putting other elements into another crystal's structure, and relaxing or resizing it with learned potentials"}, "ground_state": {"method": "r²SCAN", "program": "dft", "energy_above_hull_meV_per_atom": 30, "band_gap_eV": 3.84, "magnetic_order": "none"}, "notes_on_the_results": {"notes": ["On 32 k-points, with the screening and the empty bands cut off at 100 eV, G₀W₀'s gap is an unconverged 5.08 eV. Extrapolating the mesh, from 16 and 32 points, changes that by 0.00 eV. Extrapolating the basis, by runs with harder PAW files and cutoffs of up to 260 eV on a coarser mesh, and by a remainder that is fitted to higher cutoffs in small cells, changes it by +0.24 eV. An edge lies between the mesh's points, where the correction is interpolated. The numerical error is about ±0.07 eV, mostly from the basis.", "Spin–orbit coupling changes r²SCAN's gap by under 0.02 eV.", "The remaining notes are on the crystal's structure and ground state.", "The crystal lies 30 meV per atom above another structure of this formula, one from the Materials Project in space group P2/c."]}, "run_times": {"this_property": ["G₀W₀@r²SCAN quasiparticle energies with their ground state, 5 runs (12 atoms): from 15 s (16 k-points, 346 bands, 100 eV screening cutoff) to 98 s (16 k-points, 679 bands, 165 eV screening cutoff) on 4 vCPUs (Intel Xeon), summing to 3.0 min.", "G₀W₀@r²SCAN quasiparticle energies with their ground state (12 atoms, 16 k-points, 1,296 bands, 260 eV screening cutoff): 76 s on 16 vCPUs (Intel Xeon).", "r²SCAN single point with band energies, 2 runs (12 atoms, 75 k-points): 5 s (bands at 5 k-points) and 9 s (bands at 3 k-points) on 4 vCPUs (Intel Xeon).", "r²SCAN+SOC single point with band energies (12 atoms, 75 k-points, with a search for the band edges over many further k-points): 9 s on 16 vCPUs (Intel Xeon).", "Together these used 36 vCPU-minutes."]}}